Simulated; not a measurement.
{"property": "core-level binding energies and their shifts (XPS)", "surface": "Ir(111), with a quarter layer of O in fcc hollows (2×2)", "species": "Hf(NMe2)4 (tetrakis(dimethylamido)hafnium), adsorbed whole. Its Hf is bonded to 1 Ir and 1 O of the surface; 2 of its N are each bonded to 1 Ir of the surface.", "structure_from": "r²SCAN+rVV10 in our DFT code relaxed it, after a search with a learned potential. It's the lowest structure found in which the adsorbate stays whole, and its reactions, which may lead lower, weren't searched for. In that functional it lies at -3.80 eV from the clean slab and the free adsorbate.", "series": ["Core levels after adsorption of compounds of Hf on Ir(111), with a quarter layer of O in fcc hollows (2×2), changing the ligands", "Core levels after adsorption of the compounds M(NMe2)4 on Ir(111), with a quarter layer of O in fcc hollows (2×2), changing the central atom M", "Core levels after adsorption of Hf(NMe2)4 on metals with adsorbed O, changing the metal, with its usual cover of O"], "slab": "The slab was cut from the bulk crystal, with 4 atomic layers. The lowest 2 are held at the bulk's places. Here its cell has 64 Ir, 4 O, Hf, 8 C, 4 N and 24 H in all, on 1.02 nm², which makes 0.98 of the added species per nm².", "definition": "A binding energy is the energy that takes one electron out of that atom's core shell, with the other electrons relaxed and the nuclei held, as in the main line of an X-ray photoelectron spectrum (XPS). It counts from the Fermi level. For a shift from a gas, the clean face's work function is added. A shift is this line less the other, so that a positive one is a higher binding energy. Its initial-state part is the change in the depth of the shell's Kohn–Sham level without a hole, and its final-state part is the rest, which is negative where the hole is better screened. Satellites, multiplets and vibrations are left out.", "method": "Plane-wave PAW DFT in VASP 6.6.1, in r²SCAN, RPBE and PBEsol, all on that one structure, with a cutoff of 450 eV, real-space projectors, Gaussian smearing of 0.15 eV, a shifted 3×3 mesh, and the Coulomb kernel cut off across the vacuum. The PAW files are Ir, O, Hf_sv_GW, C, N_GW and H. Each energy is the difference of two self-consistent total energies, with and without the hole (ΔSCF). The hole is spherical and has no spin, and the rest of the core is frozen. The runs have no spin. The electron goes to the Fermi level. Our own classical correction, for a charge and its mirror image with the calculated dipole, takes out the repulsion of the hole's periodic images. Charges are Bader's, from critic2, and count the hole's own. They're only a rough guide to a shift, since a hole makes its atom's basin swell, and the border between two atoms of one element moves easily. So a species' gain of Bader electrons overstates what the hole draws from the slab, most of all where its atom is bonded to the surface. A bond here is a distance within about 0.4 Å of the sum of two covalent radii.", "scale": "The calculation gives only differences, so each functional is made to match one measured line of each element, which no shift depends on: Hf 4f7/2 at 14.2 eV from the Fermi level in hafnium (as given by the X-Ray Data Booklet); N 1s at 405.52 eV in NH3 gas (as given by Jana and Herbert, 2023); C 1s at 290.84 eV in CH4 gas (as given by Wang and Chong, 2025); Ir 4f7/2 at 60.8 eV from the Fermi level in iridium (as given by the X-Ray Data Booklet); O 1s at 539.9 eV in H2O gas (as given by Ozaki et al., 2016).", "known_errors": "Our lab check was on faces of metals, clean and with atoms or small molecules. r²SCAN missed 19 measured shifts of the substrate's own top atoms by 0.07 eV on average, or 20% of their mean size (RPBE by 0.06 eV and PBEsol by 0.06 eV), and by 0.1 at most, and had the right sign in 15 of the 15 of 0.2 eV or more. It missed 34 binding energies by 0.20 eV on average, or 0.05% (RPBE by 0.26 eV and PBEsol by 0.27 eV), and by 0.7 at most. In a change of those from one species or surface to another it missed by 0.29 eV, or 23% of the changes' mean size. That met our own marks. It had no case like this one, with such a species on this sort of substrate, so these values' errors may be larger. A transition metal's own line in a compound is less sure: r²SCAN missed 6 measured shifts of Ti, Cr, Fe and Co between gases by 0.45 eV on average, or 18% (HSE06 by 0.30 eV). The scale of Hf is set in a metallic crystal, and carries over to other materials less well. On such scales r²SCAN's binding energies of gases were off from measurements by -0.1 to +0.1 eV for Sn, -1.2 to -0.3 eV for Ti, -1.1 to -0.3 eV for Cr, +0.3 to +0.4 eV for Fe and +0.2 to +0.9 eV for Co (at most 0.3%), and no other element was tested. A distance between such a line and another element's has that error too, and shifts between like compounds should be surer. On the molecules by which we chose the PAW files, r²SCAN's shifts differed on average from those of all-electron PySCF, whose whole core relaxes, by 0.04 eV for Hf (2%; 3 molecules; 0.25 eV in the final-state part alone), 0.04 eV for N (1%; 8 molecules; 0.02 eV in the final-state part alone), 0.05 eV for C (1%; 10 molecules; 0.03 eV in the final-state part alone) and 0.03 eV for O (2%; 8 molecules; 0.05 eV in the final-state part alone). No all-electron calculation has tested the frozen core of Ir. In tests on Al, Cu or Ru, a line moved by 0.02 eV on average and 0.07 at most with the holes twice as far apart, at the same coverage (6 holes, in PBEsol); by 0.01 eV on average and 0.02 at most with a finer k-mesh (6 holes, in PBEsol); by 0.04 eV on average and 0.14 at most with a cutoff of 600 eV and exact projectors (6 holes, in r²SCAN). At the top of a tall species the holes' distance moved one by 0.11 eV. No thicker slab of a metal was tested. No shift of a surface species from a free molecule was checked against measurements, and such a one also has the error of the face's vacuum level. The lines are for this coverage, and include the field of the species in the other cells. In three PBEsol tests outside metals, a quarter of the coverage moved a line by 0.14 to 0.37 eV, or 14 to 27% of the species' change to the vacuum level. A line also depends on its structure: bonds 0.02 Å shorter moved one molecule's Hf 4f by 0.22 eV.", "substrate": {"about": "Its own lines are of a hole in a supercell of 64 atoms of the bulk crystal, at the slab's calculated lattice. The scales' crystals have lattices of their own, so even a pure metal's line can differ a little from the one that sets its scale.", "binding_energy_eV": {"Ir 4f7/2": {"r²SCAN": 60.81, "RPBE": 60.81, "PBEsol": 60.81}}, "clean_face's_work_function_eV": {"r²SCAN": 5.71, "RPBE": 5.47, "PBEsol": 5.73}, "work_function_with_the_species_in_r²SCAN_eV": 4.16}, "lines": [{"line": "Hf 4f7/2", "atom": "Hf1", "which_is": "Hf in Hf(NMe2)4, bonded to 4 N, and to O and Ir of the surface", "atoms_like_it_with_itself": 1, "bond_lengths_ang": {"N": [2.04, 2.05, 2.38, 2.38], "surface O": [2.2], "surface Ir": [2.79]}, "height_over_the_clean_face's_outermost_heavy_atom_ang": 1.5, "binding_energy_eV": {"r²SCAN": 15.22, "RPBE": 15.15, "PBEsol": 14.99}, "shifts": [{"from": "free Hf(NMe2)4's Hf bonded to 4 N", "eV": {"r²SCAN": 0.74, "RPBE": 0.61, "PBEsol": 0.81}, "initial-state_part_in_r²SCAN_eV": 2.67, "final-state_part_in_r²SCAN_eV": -1.93}], "in_r²SCAN": {"bader_charge_without_and_with_the_hole_e": [2.36, 2.28], "species'_gain_of_bader_electrons_with_the_hole": 0.79, "correction_for_the_hole's_images_already_included_eV": -0.04}}, {"line": "N 1s", "atom": "N2", "which_is": "N in Hf(NMe2)4, bonded to 2 C and Hf, and to Ir of the surface", "atoms_like_it_with_itself": 2, "bond_lengths_ang": {"C": [1.48, 1.48], "Hf": [2.38], "surface Ir": [2.18]}, "height_over_the_clean_face's_outermost_heavy_atom_ang": 1.1, "binding_energy_eV": {"r²SCAN": 397.75, "RPBE": 397.87, "PBEsol": 398.04}, "shifts": [{"from": "free Hf(NMe2)4's N bonded to 2 C and Hf", "eV": {"r²SCAN": 0.51, "RPBE": 0.44, "PBEsol": 0.64}, "initial-state_part_in_r²SCAN_eV": 3.01, "final-state_part_in_r²SCAN_eV": -2.5}], "in_r²SCAN": {"bader_charge_without_and_with_the_hole_e": [-1.12, -1.14], "species'_gain_of_bader_electrons_with_the_hole": 0.63, "correction_for_the_hole's_images_already_included_eV": -0.02}}, {"line": "C 1s", "atom": "C3", "which_is": "C in Hf(NMe2)4, bonded to 3 H and N", "atoms_like_it_with_itself": 8, "bond_lengths_ang": {"H": [1.09, 1.09, 1.1], "N": [1.48]}, "height_over_the_clean_face's_outermost_heavy_atom_ang": 1.7, "binding_energy_eV": {"r²SCAN": 284.37, "RPBE": 284.45, "PBEsol": 284.41}, "shifts": [{"from": "free Hf(NMe2)4's C bonded to 3 H and N (the mean of 8 such atoms, at 290.92 eV in r²SCAN, which lie from 290.85 to 290.98)", "eV": {"r²SCAN": -0.84, "RPBE": -0.92, "PBEsol": -0.74}, "initial-state_part_in_r²SCAN_eV": 1.29, "final-state_part_in_r²SCAN_eV": -2.13}], "in_r²SCAN": {"bader_charge_without_and_with_the_hole_e": [0.27, -0.82], "species'_gain_of_bader_electrons_with_the_hole": 0.5, "range_of_the_like_atoms'_initial-state_shifts_from_this_one_eV": [-0.06, 0.35], "correction_for_the_hole's_images_already_included_eV": -0.04}}, {"line": "N 1s", "atom": "N4", "which_is": "N in Hf(NMe2)4, bonded to 2 C and Hf", "atoms_like_it_with_itself": 2, "bond_lengths_ang": {"C": [1.45, 1.45], "Hf": [2.05]}, "height_over_the_clean_face's_outermost_heavy_atom_ang": 2.6, "binding_energy_eV": {"r²SCAN": 397.39, "RPBE": 397.48, "PBEsol": 397.62}, "shifts": [{"from": "free Hf(NMe2)4's N bonded to 2 C and Hf", "eV": {"r²SCAN": 0.14, "RPBE": 0.04, "PBEsol": 0.22}, "initial-state_part_in_r²SCAN_eV": 1.72, "final-state_part_in_r²SCAN_eV": -1.58}], "in_r²SCAN": {"bader_charge_without_and_with_the_hole_e": [-1.29, -1.19], "species'_gain_of_bader_electrons_with_the_hole": 0.54, "range_of_the_like_atoms'_initial-state_shifts_from_this_one_eV": [0.0, 0.11], "correction_for_the_hole's_images_already_included_eV": -0.12}}, {"line": "Ir 4f7/2", "atom": "Ir5", "which_is": "surface Ir bonded to O and 9 Ir, and to Hf of the species", "atoms_like_it_with_itself": 1, "bond_lengths_ang": {"O": [2.12], "Ir": "2.61 to 2.85", "species Hf": [2.79]}, "height_over_the_clean_face's_outermost_heavy_atom_ang": -1.3, "binding_energy_eV": {"r²SCAN": 60.69, "RPBE": 60.7, "PBEsol": 60.7}, "shifts": [{"from": "the substrate's own line", "eV": {"r²SCAN": -0.11, "RPBE": -0.11, "PBEsol": -0.11}, "initial-state_part_in_r²SCAN_eV": -0.25, "final-state_part_in_r²SCAN_eV": 0.14}], "in_r²SCAN": {"bader_charge_without_and_with_the_hole_e": [-0.04, -0.18], "correction_for_the_hole's_images_already_included_eV": 0.0}}, {"line": "O 1s", "atom": "O6", "which_is": "surface O bonded to 3 Ir, and to Hf of the species", "atoms_like_it_with_itself": 1, "bond_lengths_ang": {"Ir": [2.09, 2.1, 2.12], "species Hf": [2.2]}, "height_over_the_clean_face's_outermost_heavy_atom_ang": 0.1, "binding_energy_eV": {"r²SCAN": 530.41, "RPBE": 530.5, "PBEsol": 530.75}, "in_r²SCAN": {"bader_charge_without_and_with_the_hole_e": [-0.98, -0.71], "correction_for_the_hole's_images_already_included_eV": 0.0}}, {"line": "Ir 4f7/2", "atom": "Ir7", "which_is": "surface Ir bonded to 9 Ir, and to N of the species", "atoms_like_it_with_itself": 2, "bond_lengths_ang": {"Ir": "2.68 to 2.85", "species N": [2.18]}, "height_over_the_clean_face's_outermost_heavy_atom_ang": -1.0, "binding_energy_eV": {"r²SCAN": 60.46, "RPBE": 60.46, "PBEsol": 60.47}, "shifts": [{"from": "the substrate's own line", "eV": {"r²SCAN": -0.35, "RPBE": -0.35, "PBEsol": -0.33}, "initial-state_part_in_r²SCAN_eV": -0.46, "final-state_part_in_r²SCAN_eV": 0.11}], "in_r²SCAN": {"bader_charge_without_and_with_the_hole_e": [0.16, -0.01], "correction_for_the_hole's_images_already_included_eV": 0.0}}], "agreement_of_the_functionals": {"shifts_whose_sign_they_agree_on": 5, "shifts_whose_sign_they_disagree_on": 0, "other_shifts_within_0.1_eV_of_zero_in_one_or_more": 1, "their_mean_span": "0.13 eV, or 29% of the shifts' mean size"}, "clean_face's_top_atoms'_binding_energies_in_r²SCAN_eV": ["O bonded to 3 Ir, 0.0 Å deep: 530.22", "Ir bonded to O and 9 Ir, 1.2 Å deep: 60.71", "Ir bonded to 9 Ir, 1.3 Å deep: 60.08", "Ir bonded to 12 Ir, 3.4 Å deep: 60.88"], "structure": {"about": "In Å, with z along the outward normal. The atoms with lines are numbered, and the rest of the species and the slab's nearest atoms follow.", "cell_ang": [[10.844, 0.0, 0.0], [-5.422, 9.391, 0.0], [0.0, 0.0, 23.0]], "atoms": ["Hf1 0.00 0.00 0.00", "N2 -2.34 0.20 -0.42", "C3 2.77 1.54 0.15", "N4 0.14 -1.75 1.06", "Ir5 -0.03 -0.01 -2.79", "O6 -0.02 1.64 -1.46", "Ir7 -2.70 0.08 -2.57", "C 0.88 -1.80 2.31", "C -0.30 -3.09 0.73", "H 0.24 -2.15 3.14", "H 1.73 -2.49 2.24", "H 1.27 -0.82 2.60", "H 0.56 -3.76 0.58", "H -0.89 -3.11 -0.18", "H -0.92 -3.51 1.54", "C 0.02 2.83 1.35", "N -0.10 1.39 1.49", "C -0.54 1.07 2.84", "H 0.81 3.22 2.01", "H 0.27 3.12 0.33", "H -0.92 3.33 1.63", "H -0.79 0.01 2.94", "H -1.44 1.65 3.10", "H 0.23 1.32 3.58", "C 3.14 -0.76 0.28", "N 2.33 0.25 -0.43", "H 2.80 -1.76 0.05", "H 3.06 -0.59 1.36", "H 4.20 -0.67 0.01", "H 2.24 2.38 -0.31", "H 2.54 1.54 1.22", "H 3.84 1.69 0.02", "C -2.81 1.49 0.15", "C -3.06 -0.83 0.34", "H -2.28 2.33 -0.28", "H -3.88 1.62 -0.02", "H -2.63 1.48 1.23", "H -2.74 -1.83 0.06", "H -2.86 -0.69 1.41", "H -4.14 -0.75 0.18", "O 2.66 6.28 -1.51", "O -2.75 6.28 -1.50", "Ir 1.37 2.47 -2.78", "Ir -1.43 2.47 -2.78", "O -5.45 1.65 -1.52", "Ir 2.64 0.10 -2.58", "Ir -0.03 -1.49 -4.95", "Ir 1.28 -2.28 -2.73", "Ir -1.35 -2.28 -2.74", "Ir -1.40 0.85 -4.97", "Ir 1.33 0.85 -4.97", "Ir -4.05 2.45 -2.75", "Ir -4.15 -2.25 -2.73", "Ir -5.45 0.01 -2.71", "Ir -2.74 -1.48 -4.95", "Ir -4.08 0.84 -4.94", "Ir 3.99 2.45 -2.76", "Ir -6.77 -2.25 -2.73", "Ir 5.39 4.76 -2.80", "Ir 2.68 4.70 -2.75", "Ir -0.03 4.77 -2.80", "Ir -2.74 4.71 -2.74"]}, "run_times": ["the ground state of a slab in VASP, in PBEsol and then RPBE and then r²SCAN (105 atoms): 3,793 s on 16 vCPUs (AMD EPYC).", "a core hole of a slab in VASP, in PBEsol and then RPBE and then r²SCAN, 7 runs (105 atoms): 2,358 to 4,106 s each on 16 vCPUs (AMD EPYC, Intel Xeon)."]}